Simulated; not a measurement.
{"formula": "BaLa2PtO5", "space_group": "P4/mbm", "property": "barrier to an ion's migration", "of": {"ion": "O", "charge": -2, "mechanism": "vacancy", "path": "the easiest"}, "method": {"name": "r²SCAN in a supercell, on paths from nudged elastic bands in the learned potential PET-MAD", "program": "The DFT code, with UPET 0.3.1 and ASE 3.30 for the paths", "known_error": "For doubly charged ions in crystals without moments we have compared only four barriers with measurements, which plain r²SCAN missed by 0.1 to 0.3 eV, three of them too low."}, "notes": ["Within one search, any second potential only recalculates the energies, with no atom moved, and its figures aren't given here.", "The values leave out spin–orbit coupling.", "The remaining notes are on the crystal's structure and ground state.", "In our tests on compounds of Rh, Ir, Pd, Pt or Au with oxygen or a halogen, the gap in r²SCAN was typically 30 to 50% narrower than HSE06's, which may itself be too wide.", "With spin–orbit coupling a gap in r²SCAN is usually too narrow, so it needn't be nearer the real one than the gap without."], "caution": "Some of these results are doubtful; see the notes after them.", "values": {"barrier_eV": null}, "structure": {"cell": {"a": 6.908, "c": 5.945}, "sites": [["Ba", "2a", 0, 0, 0], ["La", "4h", 0.1753, 0.6753, 0.5], ["Pt", "2d", 0, 0.5, 0], ["O", "2b", 0, 0, 0.5], ["O", "8k", 0.3586, 0.8586, 0.2464]], "relaxed_in": "r²SCAN", "starting_structure": "a measured one from the Crystallography Open Database"}, "ground_state": {"method": "r²SCAN", "program": "dft", "energy_above_hull_meV_per_atom": 0, "magnetic_order": "none"}, "notes_on_the_results": {"notes": ["No barrier is given, since with the charge of O as a simple ion, the vacancy's supercell has an empty level that is no higher than the top of the crystal's valence band, so the vacancy wouldn't keep that charge in r²SCAN.", "The search ran in the learned potential PET-MAD, in a supercell of 72 atoms that repeats every 11.4 Å, with the crystal's lattice held. The vacancy is made by removing O²⁻, against a uniform background charge.", "As the potential relaxes it in this supercell, without DFT, the vacancy is lowest at O2. It is 0.34 eV higher at O1. In r²SCAN, O1 is the lowest, and O2 is 1.64 eV higher.", "Energies are counted from the vacancy's lowest form, and the potential's values, in the same supercell, are in brackets. Those values and all of the potential's other figures below come from structures that the potential relaxed and DFT didn't. The potential's figures are counted from its own lowest form, which it puts 0.34 eV below the one that is lowest in r²SCAN. The vacancy's hop calculated in r²SCAN is one from O1 to O2, of 3.06 Å, with its saddle at 1.79 eV (1.45).", "The potential's own energies, on structures that it relaxed and DFT didn't, give 1.45 eV in this supercell. Taken as they stand, DFT's give a path in the ab plane at 1.79 eV. That figure fails a check, so it may be far off, and doesn't count as a value.", "The potential's own figures are also in doubt, since the vacancy's forms shift against each other by 0.54 eV between supercells of 72 and 288 atoms."]}, "run_times": {"this_property": ["The learned potential PET-MAD, relaxations and nudged elastic bands for a vacancy's hops, then single points of the smaller cell in PET-OMat (71 atoms, at least 7 paths, minima and saddles relaxed again with 287 atoms): 8.6 min on 16 vCPUs (Intel Xeon).", "The learned potential PET-MAD, finite-difference Hessian to precondition DFT's steps, 3 runs (71 atoms): 81 to 85 s each on 4 vCPUs (AMD EPYC), summing to 4.1 min.", "r²SCAN single point, 13 runs (71 atoms, 1 k-point, charged cell): 32 to 76 s each on 4 vCPUs (Intel Xeon), summing to 12 min.", "Together these used 3.4 vCPU-hours."]}}